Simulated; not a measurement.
{"material": "amorphous SiO₂/largely crystalline HfO₂ with an oxide layer of 75% B and 25% Nb", "family": "dipole layers between amorphous silica and largely crystalline hafnia", "design": {"dopant": "Nb", "codopant": "B", "share": 75}, "added_cations_1e14_per_cm2": {"B": 5.44, "Nb": 1.81}, "method": "Learned potentials made this structure. NEP89 quenched the two films, and PET-MAD relaxed them, and then, with every mass set to 25 u, melted the middle of the stack at 5000 K, held it at 3200 K for 4.5 ps, cooled it to 1400 K in 9 ps and then to 100 K, and relaxed it. r²SCAN at 500 eV (PAW, Γ point, dipole correction) then relaxed it for up to 12 steps, towards 0.12 eV/Å. Atoms tagged 0 stayed where the potentials put them, and those tagged 2 moved as one body. The undoped stacks' and crystalline oxides' values were calculated beforehand in the DFT code, with the same PAW files. A threshold shift is the vacuum step of a blank, which is the same stack with a layer of HfO₂, less this stack's.", "check_against_measurements": "This method missed its check: for six elements, differences between mean shifts were 0.32 V off, where 0.25 was allowed and predicting no change gives 0.44. That supports a large change's direction, and not its size. The other quantities are unchecked. No measured shift was compared for B. No measured shift was compared for Nb.", "limits": "There is no silicon channel, gate metal or fixed charge, and the layer was put at the interface by hand. The potentials have no explicit long-range electrostatics. PET-MAD's energies favour large dipoles more than r²SCAN's do, so it probably exaggerates differences between layers. The slab's free faces can set its gap. The melt's height is fixed by an assumed volume for each oxide, which the added thickness mostly repeats.", "note": "This is one small glass. Its step scatters from glass to glass by 0.6 to 1.2 V, depending on the layer, so only the mean of many is a prediction. A state's shares are as the DFT code divides it among the atoms, and another division would give other shares.", "zero_of_the_shifts": "The blank only adds HfO₂ to HfO₂, which should shift nothing, yet its vacuum step lies 0.26 ± 0.05 V from that of the stack with no layer, for an unknown cause. So the zero of these shifts is unsure by about that much, and those from the blank were mostly more negative than the measured ones. This layer's mean shift is negative from the blank and positive from the stack with no layer, so the calculation doesn't show which way it moves a threshold.", "threshold_shift_of_all_cells_V": {"mean": -0.099, "standard_error": 0.079, "cells": 126, "mean_from_the_stack_with_no_layer": 0.168}, "r2SCAN": {"vacuum_step_hafnia_less_silica_eV": -1.412, "slab_gap_eV": 2.929, "highest_filled_state_shares": {"Si": 0.0, "O": 0.94, "Hf": 0.04, "B": 0.02, "Nb": 0.0}, "lowest_empty_state_shares": {"Si": 0.0, "O": 0.34, "Hf": 0.03, "B": 0.01, "Nb": 0.62}, "threshold_shift_V": 0.164, "largest_force_left_eV_per_angstrom": 0.085, "dopants": {"B": {"effective_coordination_number": 3.25, "oxygen_bond_angstrom": 1.401, "share_of_its_oxygens_on_Si": 0.12, "share_of_its_oxygens_on_Hf": 0.76}, "Nb": {"effective_coordination_number": 4.82, "oxygen_bond_angstrom": 1.939, "share_of_its_oxygens_on_Si": 0.2, "share_of_its_oxygens_on_Hf": 0.6}}, "Si_O_Si_bridges": 46, "oxygens_on_one_Si": 4, "O_O_bonds": 0}, "structure_from_the_learned_potentials": {"cell_angstrom": [10.5, 10.5, 29.0], "elements": "Si O O O O O O Si O Si O O Si O Si Si O O O O O O O Si O Si Si Si O Si O O Si O Si O O O Si Si O O O O O O Si Si O O O O O O Si Si O O O O O Si Si O O O O Si O Si O Si Hf O O Hf O O Hf Hf Hf O O Hf O O Hf O O O O O O Hf Hf O O Hf O O O O O O O O Hf O O Hf O O Hf Hf O O Hf O O O O O O Hf O Hf O O O Hf O O O Hf Hf Hf Hf O O O O O Hf Hf B Nb Nb O O O O B O O B O B O B O B O O O O O", "tags": "1110101010101110100110010101011000111110100101100001110011010011010000012111122211122211212122121112111211122212212212112221211112122121212122221111111111111111111111", "positions_angstrom": [[8.942, 2.971, 13.026], [2.888, 9.008, 11.883], [7.806, 5.425, 15.846], [4.388, 4.452, 6.183], [1.293, 6.253, 10.335], [7.135, 4.186, 6.116], [0.933, 0.339, 11.384], [8.097, 5.47, 6.491], [7.685, 2.263, 12.25], [2.338, 1.19, 5.927], [6.526, 1.418, 9.915], [5.652, 2.505, 7.56], [5.53, 7.31, 9.77], [6.884, 6.411, 10.03], [8.661, 6.162, 12.975], [0.326, 8.301, 8.552], [7.307, 7.078, 12.836], [5.387, 7.601, 8.161], [7.51, 8.94, 7.094], [0.421, 8.289, 11.848], [2.875, 6.321, 12.344], [2.685, 3.723, 7.895], [7.8, 0.941, 7.685], [1.036, 1.963, 11.329], [9.202, 10.196, 5.539], [6.728, 2.631, 10.984], [0.176, 9.542, 5.87], [2.839, 5.934, 10.787], [9.549, 5.746, 5.79], [3.678, 2.913, 10.97], [9.402, 6.098, 11.525], [5.148, 8.707, 5.899], [6.307, 1.23, 8.332], [0.181, 9.492, 7.484], [1.479, 9.339, 11.143], [3.178, 4.391, 10.583], [9.701, 7.837, 9.621], [4.037, 6.735, 10.054], [7.332, 5.094, 9.222], [5.132, 10.328, 6.155], [8.552, 4.541, 13.27], [1.743, 5.409, 5.955], [5.978, 4.854, 8.397], [9.808, 9.504, 15.514], [0.517, 6.892, 7.762], [3.57, 2.012, 9.6], [3.209, 7.789, 12.954], [0.481, 6.482, 6.188], [0.49, 7.967, 5.402], [2.345, 2.781, 5.47], [3.814, 0.568, 5.61], [5.848, 8.425, 10.945], [1.505, 8.932, 9.552], [10.31, 2.655, 12.174], [2.765, 4.144, 6.325], [6.256, 7.944, 6.83], [7.534, 3.849, 10.238], [6.525, 9.67, 13.236], [8.501, 5.274, 8.067], [2.503, 2.35, 11.96], [6.557, 0.323, 5.492], [7.849, 10.387, 6.423], [6.159, 8.231, 12.549], [2.185, 7.862, 14.182], [1.267, 0.123, 5.298], [1.038, 2.415, 9.737], [5.297, 0.058, 7.781], [2.272, 2.344, 8.64], [1.971, 1.234, 7.511], [5.749, 4.013, 7.006], [7.004, 6.656, 6.211], [10.464, 7.068, 10.853], [10.018, 2.18, 23.267], [0.566, 7.117, 16.425], [7.184, 3.569, 19.962], [10.181, 5.504, 19.637], [0.948, 9.346, 18.609], [3.62, 3.929, 23.694], [2.177, 7.428, 22.172], [4.768, 5.677, 23.26], [1.276, 2.222, 19.431], [7.674, 0.361, 19.994], [6.301, 6.383, 17.431], [10.016, 5.679, 23.276], [6.018, 5.678, 21.675], [6.06, 0.427, 23.641], [8.395, 2.18, 18.848], [9.948, 3.362, 19.383], [8.868, 7.431, 23.702], [1.44, 1.587, 17.355], [8.871, 0.436, 23.702], [2.069, 0.477, 20.16], [8.869, 3.928, 23.697], [4.766, 9.175, 23.266], [9.751, 9.301, 19.836], [0.767, 9.173, 21.69], [8.42, 3.29, 16.608], [5.115, 2.417, 19.518], [9.114, 2.265, 14.516], [0.811, 3.931, 23.64], [8.426, 5.484, 18.748], [4.732, 7.943, 19.221], [10.08, 0.91, 19.102], [3.295, 9.176, 21.878], [7.189, 7.544, 20.089], [2.373, 7.397, 20.092], [2.966, 5.68, 19.076], [8.547, 2.181, 21.878], [0.811, 0.43, 23.64], [7.433, 7.43, 22.168], [3.584, 6.288, 17.339], [3.619, 7.428, 23.693], [10.018, 9.179, 23.277], [6.615, 5.667, 19.386], [8.546, 9.182, 21.891], [3.292, 5.678, 21.877], [3.006, 9.264, 19.542], [0.774, 2.178, 21.685], [6.34, 3.566, 15.509], [4.708, 0.176, 19.766], [0.766, 5.682, 21.688], [3.298, 2.177, 21.884], [6.06, 3.934, 23.64], [7.854, 9.482, 16.296], [3.62, 0.426, 23.696], [6.198, 9.344, 19.541], [9.01, 9.346, 17.953], [6.827, 0.386, 15.283], [3.52, 2.882, 16.306], [7.434, 0.431, 22.174], [1.126, 5.521, 18.418], [8.545, 5.681, 21.887], [6.059, 7.424, 23.636], [4.718, 7.847, 17.044], [7.431, 3.931, 22.168], [5.195, 1.949, 15.826], [4.766, 2.178, 23.273], [7.242, 7.695, 15.722], [6.02, 2.184, 21.69], [4.799, 4.494, 19.347], [0.81, 7.43, 23.65], [6.021, 9.174, 21.683], [2.182, 3.927, 22.168], [2.183, 0.427, 22.169], [7.159, 6.491, 16.351], [0.462, 7.965, 14.968], [0.306, 10.404, 17.158], [9.911, 7.443, 20.055], [6.253, 2.009, 17.968], [6.283, 9.334, 17.561], [2.12, 3.944, 20.125], [2.973, 1.882, 17.159], [1.712, 9.835, 15.987], [4.11, 9.073, 15.565], [6.099, 0.184, 14.08], [3.221, 9.116, 17.635], [3.2, 9.817, 16.348], [5.213, 2.981, 11.488], [7.454, 4.119, 15.967], [9.1, 1.162, 16.731], [8.902, 2.217, 15.86], [3.3, 2.221, 18.575], [9.674, 6.893, 14.004], [4.791, 7.744, 13.268], [3.662, 0.671, 16.632], [5.109, 1.096, 13.98]]}, "structure_after_r2SCAN": {"cell_angstrom": [10.5, 10.5, 29.0], "elements": "Si O O O O O O Si O Si O O Si O Si Si O O O O O O O Si O Si Si Si O Si O O Si O Si O O O Si Si O O O O O O Si Si O O O O O O Si Si O O O O O Si Si O O O O Si O Si O Si Hf O O Hf O O Hf Hf Hf O O Hf O O Hf O O O O O O Hf Hf O O Hf O O O O O O O O Hf O O Hf O O Hf Hf O O Hf O O O O O O Hf O Hf O O O Hf O O O Hf Hf Hf Hf O O O O O Hf Hf B Nb Nb O O O O B O O B O B O B O B O O O O O", "tags": "1110101010101110100110010101011000111110100101100001110011010011010000012111122211122211212122121112111211122212212212112221211112122121212122221111111111111111111111", "positions_angstrom": [[8.927, 2.914, 12.942], [2.833, 8.913, 11.961], [7.607, 5.386, 15.6], [4.388, 4.452, 6.183], [1.25, 6.224, 10.304], [7.135, 4.186, 6.116], [0.952, 0.294, 11.401], [8.097, 5.47, 6.491], [7.66, 2.204, 12.198], [2.338, 1.19, 5.927], [6.506, 1.401, 9.911], [5.652, 2.505, 7.56], [5.482, 7.27, 9.755], [6.86, 6.406, 10.018], [8.6, 6.093, 12.901], [0.326, 8.301, 8.552], [7.23, 6.972, 12.758], [5.387, 7.601, 8.161], [7.51, 8.94, 7.094], [0.37, 8.242, 11.843], [2.859, 6.22, 12.291], [2.685, 3.723, 7.895], [7.8, 0.941, 7.685], [1.046, 1.917, 11.315], [9.202, 10.196, 5.539], [6.705, 2.626, 10.959], [0.176, 9.542, 5.87], [2.796, 5.88, 10.732], [9.549, 5.746, 5.79], [3.666, 2.889, 10.95], [9.347, 6.052, 11.452], [5.148, 8.707, 5.899], [6.307, 1.23, 8.332], [0.181, 9.492, 7.484], [1.462, 9.282, 11.173], [3.12, 4.336, 10.52], [9.68, 7.846, 9.6], [3.99, 6.674, 9.985], [7.333, 5.093, 9.22], [5.132, 10.328, 6.155], [8.528, 4.473, 13.191], [1.743, 5.409, 5.955], [5.978, 4.854, 8.397], [9.606, 9.506, 15.29], [0.517, 6.892, 7.762], [3.569, 1.982, 9.585], [3.152, 7.654, 12.988], [0.481, 6.482, 6.188], [0.49, 7.967, 5.402], [2.345, 2.781, 5.47], [3.814, 0.568, 5.61], [5.743, 8.372, 10.946], [1.502, 8.9, 9.573], [10.304, 2.613, 12.117], [2.765, 4.144, 6.325], [6.256, 7.944, 6.83], [7.524, 3.838, 10.224], [6.453, 9.561, 13.226], [8.501, 5.274, 8.067], [2.504, 2.321, 11.951], [6.557, 0.323, 5.492], [7.849, 10.387, 6.423], [6.081, 8.122, 12.532], [2.097, 7.584, 14.194], [1.267, 0.123, 5.298], [1.036, 2.377, 9.729], [5.297, 0.058, 7.781], [2.272, 2.344, 8.64], [1.971, 1.234, 7.511], [5.749, 4.013, 7.006], [7.004, 6.656, 6.211], [10.421, 7.036, 10.822], [9.8, 2.063, 22.994], [0.294, 7.224, 16.389], [6.941, 3.451, 19.693], [9.986, 5.362, 19.336], [0.738, 9.239, 18.354], [3.402, 3.812, 23.421], [1.959, 7.311, 21.899], [4.55, 5.56, 22.987], [1.063, 2.102, 19.173], [7.458, 0.26, 19.729], [6.07, 6.298, 17.177], [9.798, 5.562, 23.003], [5.8, 5.561, 21.402], [5.842, 0.31, 23.369], [8.186, 2.047, 18.628], [9.718, 3.234, 19.148], [8.65, 7.314, 23.43], [1.199, 1.504, 17.088], [8.653, 0.319, 23.429], [1.869, 0.369, 19.894], [8.651, 3.811, 23.425], [4.549, 9.058, 22.993], [9.532, 9.152, 19.574], [0.549, 9.056, 21.418], [8.202, 3.256, 16.388], [4.888, 2.31, 19.256], [9.082, 2.177, 14.406], [0.593, 3.814, 23.368], [8.207, 5.367, 18.49], [4.513, 7.87, 18.943], [9.892, 0.779, 18.878], [3.077, 9.059, 21.605], [6.982, 7.446, 19.815], [2.165, 7.26, 19.804], [2.741, 5.56, 18.74], [8.329, 2.064, 21.606], [0.593, 0.312, 23.368], [7.215, 7.313, 21.896], [3.36, 6.258, 17.045], [3.402, 7.31, 23.42], [9.8, 9.062, 23.005], [6.398, 5.568, 19.113], [8.328, 9.065, 21.618], [3.074, 5.561, 21.604], [2.774, 9.145, 19.262], [0.556, 2.062, 21.412], [6.157, 3.531, 15.226], [4.505, 0.097, 19.524], [0.548, 5.565, 21.416], [3.08, 2.06, 21.611], [5.843, 3.817, 23.368], [7.639, 9.406, 16.031], [3.402, 0.309, 23.424], [5.967, 9.249, 19.279], [8.793, 9.271, 17.69], [6.633, 0.416, 15.162], [3.286, 2.866, 16.065], [7.216, 0.314, 21.901], [0.905, 5.338, 18.078], [8.327, 5.564, 21.615], [5.842, 7.307, 23.364], [4.52, 7.797, 16.76], [7.213, 3.814, 21.896], [4.986, 1.947, 15.583], [4.548, 2.061, 23.0], [6.973, 7.638, 15.48], [5.802, 2.067, 21.417], [4.567, 4.413, 19.054], [0.592, 7.313, 23.377], [5.803, 9.057, 21.411], [1.964, 3.81, 21.895], [1.965, 0.31, 21.897], [6.928, 6.426, 16.104], [0.359, 7.951, 14.866], [0.083, 10.332, 16.935], [9.717, 7.303, 19.765], [5.996, 1.93, 17.684], [6.086, 9.254, 17.308], [1.886, 3.837, 19.859], [2.754, 1.834, 16.881], [1.505, 9.764, 15.715], [3.916, 9.057, 15.288], [5.956, 0.143, 13.944], [3.049, 9.104, 17.366], [2.997, 9.79, 16.072], [5.201, 3.011, 11.455], [7.265, 4.075, 15.715], [8.896, 1.14, 16.607], [8.743, 2.182, 15.711], [3.073, 2.119, 18.306], [9.572, 6.853, 13.933], [4.746, 7.584, 13.274], [3.426, 0.648, 16.317], [4.967, 1.028, 13.739]]}, "run_times": ["melt and quench of 2 cells with the learned potential PET-MAD, 64 runs (166 atoms): 2,622 to 7,358 s each on 4 vCPUs (AMD EPYC, Intel Xeon).", "r²SCAN relaxation, 128 runs (166 atoms): 108 to 1,376 s each on 16 vCPUs (AMD EPYC, Intel Xeon).", "HSE06 single point, 4 runs (166 atoms): 600 to 848 s each on 16 vCPUs (AMD EPYC, Intel Xeon)."]}